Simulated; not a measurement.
{"formula": "SnO", "space_group": "P4/nmm", "property": "relaxed structure and ground state", "method": {"name": "optB86b-vdW", "program": "VASP 6.6.1", "in_general": "The crystal is relaxed with density functional theory in VASP, a plane-wave PAW code, using optB86b-vdW, a nonlocal van der Waals functional, with spin. DFT starts from a learned potential's guess (PET-MAD or PET-OMat) where that lies near the starting structure, and from the starting structure too where the guess goes far. A few collinear magnetic orders are tried wherever a moment survives, and the relaxation keeps the starting symmetry unless such an order lowers it. All this is at 0 K, for perfectly ordered crystals, without zero-point energy, spin–orbit coupling or a Hubbard U. VASP gives the energies, forces and stresses, and our own optimiser moves the atoms and the cell, with the stress corrected for the finite cutoff."}, "values": {"volume_Å3_per_atom": 17.71, "density_g_per_cm3": 6.31, "formation_energy_eV_per_atom": -1.411, "band_gap_eV": 0.15, "least_direct_gap_eV": 2.02, "magnetic_order": "none"}, "structure": {"origin_choice": 2, "cell": {"a": 3.836, "c": 4.814}, "sites": [["Sn", "2c", 0.25, 0.25, 0.2402], ["O", "2a", 0.75, 0.25, 0]], "relaxed_in": "optB86b-vdW", "starting_structure": "a measured one from the Crystallography Open Database", "before_relaxation": {"space_group": "P4/nmm", "origin_choice": 2, "cell": {"a": 3.799, "c": 4.841}, "sites": [["Sn", "2c", 0.25, 0.25, 0.2369], ["O", "2a", 0.75, 0.25, 0]]}}, "measured": ["Measured at an unlisted temperature: a = 3.799 Å and c = 4.841 Å (Izumi, Journal of Solid State Chemistry, 1981; COD 1100021). The relaxed volume is 1.4% larger. In the measured cell, the relaxed fractional coordinates put every atom within 0.02 Å of its measured place."], "notes_on_the_results": {"notes": ["Relaxed SnO: space group P4/nmm, 4 atoms in the primitive cell, 17.71 Å³ per atom, 6.31 g/cm³", "Neighbours: Sn has 4 O at 2.24 Å [SnO₄, all to one side, with angles of 75 and 118°]. O has 4 Sn at 2.24 Å. The shortest Sn–Sn distance is 3.56 Å.", "The strongest bonds, judged by their lengths, form layers, and the shortest contact between those is Sn–Sn at 3.69 Å.", "Formation energy: −1.411 eV per atom, from white Sn (space group I4_1/amd; optB86b-vdW puts this form 23 meV per atom lower than grey Sn) and O₂ molecules.", "Magnetism: no moments survive from a start with parallel spins.", "Band gap (optB86b-vdW): 0.15 eV, indirect, from a point near k = (0.06, 0.06, 0) to M. The least direct gap is 2.02 eV, at M. Here k is in the reciprocal axes of the conventional cell."]}, "run_times": {"this_calculation": ["VASP, optB86b-vdW single point (4 atoms, 64 k-points, spin-polarised, light settings): 25 s on 16 vCPUs (AMD EPYC).", "The learned potential PET-OMat, finite-difference Hessian to precondition DFT's relaxation, 3 runs (4 atoms): 7 to 10 s each on 4 vCPUs (AMD EPYC), summing to 25 s.", "VASP, optB86b-vdW relaxation, 3 runs (4 atoms): from 52 s (150 k-points, 3 steps) to 1.7 min (256 k-points, 3 steps) on 16 vCPUs (AMD EPYC), summing to 3.9 min.", "VASP, optB86b-vdW single point with band energies (4 atoms, 256 k-points, bands at 175 k-points): 66 s on 16 vCPUs (AMD EPYC).", "Together these used 88 vCPU-minutes."]}}